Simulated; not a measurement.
{"formula": "LaSc4", "space_group": "I4/m", "property": "Bader charges", "method": {"name": "r²SCAN, with Bader's analysis of the density", "program": "our DFT code", "known_error": "In our tests on over 100 crystals, our DFT code's and VASP's mean charges of an element differed by 0.01 e in the median, and by about 0.3 e at most, in perchlorates, where our DFT code's match a calculation with all the electrons."}, "notes": ["A Bader charge is not an oxidation state: in a salt it's usually smaller, and in an alloy it also counts how the atoms share the space.", "Our own script averages the atoms' charges, and gives any maximum of the density on a bond between two like atoms of a non-metal or metalloid to those atoms.", "Electrons between the atoms, as in an electride, count as an atom's unless the density has a maximum there."], "caution": "Some of these results are doubtful; see the notes after them.", "values": {"mean_charges_e": {"La": -0.18, "Sc": null}, "mean_basin_volumes_Å3": {"La": 34.0, "Sc": 23.9}, "electrons_outside_the_atoms_per_formula_unit": null}, "structure": {"cell": {"a": 7.385, "c": 4.963}, "sites": [["La", "2a", 0, 0, 0], ["Sc", "8h", 0.1977, 0.4054, 0]], "relaxed_in": "r²SCAN", "starting_structure": "a calculated one from the Alexandria database"}, "ground_state": {"method": "r²SCAN", "program": "our DFT code", "energy_above_hull_meV_per_atom": 117, "magnetic_order": "antiferromagnetic", "kind_of_order_is_decided_in_this_method": false}, "notes_on_the_results": {"notes": ["The density has maxima away from the nuclei, whose 0.65 electrons per formula unit belong to no atom.", "Some are so faint that a small change of the density could remove them. Sc has +0.21 e with them and about +0.04 without, so its charge is not settled.", "The basins leave out 4% of the cell, where the density is under 0.001 electrons per bohr³ or belongs to no atom.", "The remaining notes are on the crystal's structure and ground state.", "The magnetic order is undecided, since the lowest states are too close to rank with confidence. DFT often gives a metal weak moments that the real one lacks, so this one's may not be real."]}, "run_times": {"this_property": ["Our DFT code, r²SCAN single point with Bader charges (10 atoms, 320 k-points, spin-polarised): 22 s on 16 vCPUs (AMD EPYC)."]}}